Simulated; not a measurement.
{"formula": "Cr3C2", "space_group": "Cmcm", "property": "electric field gradients and quadrupole couplings", "method": {"name": "r²SCAN", "program": "dft", "known_error": "In our tests on 74 crystals, none a known magnet or with a U, 83 quadrupole couplings lay typically 10% from the measured ones, but small ones can be far off, and in four salts with nearly degenerate d orbitals Fe's Mössbauer splittings were mostly 1.6 to 3 times too large."}, "notes": ["The gradients are for atoms at rest. Vzz is the tensor's principal value of largest size. A coupling is the size of eQVzz/h, for the isotope's tabulated quadrupole moment Q (Stone, IAEA, INDC(NDS)-0833, 2021). A site's number counts its element's sites in the structure's order.", "The gradients are those of the magnetic state, whose order, uneven filling of the orbitals or slight distortion can give a site a gradient or an asymmetry that the structure's symmetry forbids. Where it makes a site's atoms differ, the largest is given. An NQR line leaves out the hyperfine field of that order, which would split it.", "The remaining notes are on the crystal's structure and ground state.", "A real form can lie above another if it is made at high pressure or temperature. DFT can also misrank two forms, as r²SCAN puts rutile above anatase, and hcp Co above bcc.", "r²SCAN puts the magnetic metals Cr, Fe and Co too low in energy beside many of their compounds, so one that has been made can seem unstable, most of all where that element is among its competing phases.", "r²SCAN can give a metal moments that are too large, or that the real one lacks, and can choose the wrong order."], "caution": "Some of these results are doubtful; see the notes after them.", "structure": {"cell": {"a": 2.823, "b": 9.227, "c": 7.023}, "sites": [["Cr", "4c", 0, 0.102, 0.25], ["Cr", "8f", 0, 0.36, 0.0694], ["C", "4a", 0, 0, 0], ["C", "4c", 0, 0.7458, 0.25]], "relaxed_in": "r²SCAN", "starting_structure": "a calculated one from the Materials Project"}, "values": {"sites": {"Cr1": {"Vzz_1e21_V_per_m2": -1.73, "asymmetry": 0.86, "Vzz_axis": "along c", "isotope": "53Cr", "quadrupole_coupling_size_MHz": 6.28, "highest_NQR_line_MHz": 3.51}, "Cr2": {"Vzz_1e21_V_per_m2": 0.99, "asymmetry": 0.26, "Vzz_axis": "at 68° to its shortest bond (to C)", "isotope": "53Cr", "quadrupole_coupling_size_MHz": 3.61, "highest_NQR_line_MHz": 1.82}, "C1": {"Vzz_1e21_V_per_m2": 0.38, "asymmetry": 0.8}, "C2": {"Vzz_1e21_V_per_m2": 1.7, "asymmetry": 0.4}}}, "ground_state": {"method": "r²SCAN", "program": "dft", "energy_above_hull_meV_per_atom": 26, "magnetic_order": "antiferromagnetic"}, "notes_on_the_results": {"notes": ["By Löwdin's projections, Cr1's d orbitals hold 5.06 electrons, and dxy + dx²−y² − (dxz + dyz)/2 − dz² is −0.02, with z along the axis of Vzz; Cr2's d orbitals hold 5.06 electrons, and dxy + dx²−y² − (dxz + dyz)/2 − dz² is −0.20, with z along the axis of Vzz. These counts move charge from anions to cations, so they compare only between sites with like neighbours, and to about 0.03 electron. A positive imbalance makes Vzz more positive, but uneven p orbitals, which aren't counted, often outweigh it.", "At C1 and C2, a coarser mesh of k-points may change the gradient by up to a quarter, or by 0.04 × 10²¹ V/m² where it is small.", "Where the asymmetry is near 1, Vzz's sign and axis say little.", "The remaining notes are on the crystal's structure and ground state.", "The crystal lies 26 meV per atom above another structure of this formula, a measured one (COD 9009906) in space group Pnma."]}, "run_times": {"this_property": ["r²SCAN single point with electric field gradients, 2 runs (20 atoms, spin-polarised): 31 s (480 k-points) and 54 s (1,020 k-points) on 16 vCPUs (AMD EPYC).", "r²SCAN single point (20 atoms, 480 k-points, spin-polarised): 43 s on 16 vCPUs (AMD EPYC).", "Together these used 34 vCPU-minutes."]}}